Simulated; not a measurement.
{"formula": "Rb2TlCd2F7", "space_group": "I4/mmm", "property": "band gap", "method": {"name": "HSE06, without phonons or spin–orbit coupling, but for the values that name the coupling", "program": "dft"}, "notes": ["The change that spin–orbit coupling makes to the gap is from HSE06 made self-consistent with it.", "In our tests on five halides of Tl or Pb, HSE06's gap with the coupling was 0.4 to 1.0 eV narrower than the measured one.", "Coordinates of k are in the reciprocal axes of the conventional cell."], "structure": {"cell": {"a": 4.414, "c": 22.635}, "sites": [["Rb", "4e", 0, 0, 0.1845], ["Tl", "2a", 0, 0, 0], ["Cd", "4e", 0, 0, 0.4022], ["F", "2b", 0, 0, 0.5], ["F", "4e", 0, 0, 0.305], ["F", "8g", 0, 0.5, 0.096]], "relaxed_in": "r²SCAN", "starting_structure": "a calculated one from the Alexandria database"}, "values": {"band_gap_eV": 5.72, "gap_type": "indirect", "valence_top_at": "zone-boundary point k = (0.5, 0, 0.5)", "conduction_bottom_at": "zone-boundary point k = (0, 0, 1)", "least_direct_gap_eV": 6.07, "least_direct_gap_at": "zone-boundary point k = (0.5, 0, 0.5)", "band_gap_with_spin_orbit_eV": 5.63, "least_direct_gap_with_spin_orbit_eV": 5.83}, "ground_state": {"method": "r²SCAN", "program": "dft", "energy_above_hull_meV_per_atom": 22, "band_gap_eV": 4.59, "band_gap_with_spin_orbit_eV": 4.5, "magnetic_order": "none"}, "notes_on_the_results": {"on_the_method": {"known_error": "In our tests on ten ionic halides to which it gave 4 to 6 eV, HSE06 was 1.1 to 2.6 eV narrower than the measured band gap."}}, "run_times": {"this_property": ["HSE06 single point with band energies, 2 runs (12 atoms, 25 k-points): 12 s (bands at 3 k-points) and 13 s (bands at 5 k-points) on 16 vCPUs (Intel Xeon).", "HSE06+SOC single point with band energies (12 atoms, 25 k-points, bands at 3 k-points): 42 s on 16 vCPUs (AMD EPYC).", "Together these used 18 vCPU-minutes."]}}